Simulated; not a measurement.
{"formula": "ScRh5Ga4", "space_group": "P4/mmm", "property": "plasma frequency and Fermi velocity", "method": {"name": "r²SCAN", "program": "The DFT code and BoltzTraP2 26.3.1", "known_error": "In our tests on 28 metals, its plasma frequencies missed the measured ones by 13% in the median and were mostly too high, most of all in the magnets Fe and FeSn, at 1.7 and 2.6 times the measured."}, "notes": ["The sums over the Fermi surface are at 300 K, without spin–orbit coupling. The plasma frequency is Drude's, unscreened. All electrons are taken to have one mean free path λ, which isn't calculated. Correlations that make electrons heavier are left out."], "caution": "Some of these results are doubtful; see the notes after them.", "values": {"plasma_frequency_eV": 3.7, "rms_fermi_velocity_1e5_m_per_s": 4.57, "resistivity_times_mean_free_path_1e-16_ohm_m2": 19.0, "lowest_plasma_frequency_eV": 3.15, "highest_plasma_frequency_eV": 3.95, "resistivity_times_mean_free_path_along_best_axis_1e-16_ohm_m2": 16.0, "resistivity_times_mean_free_path_along_worst_axis_1e-16_ohm_m2": 30.1}, "structure": {"cell": {"a": 3.053, "c": 15.124}, "sites": [["Sc", "1a", 0, 0, 0], ["Rh", "1d", 0.5, 0.5, 0.5], ["Rh", "2h", 0.5, 0.5, 0.1103], ["Rh", "2h", 0.5, 0.5, 0.3048], ["Ga", "2g", 0, 0, 0.2054], ["Ga", "2g", 0, 0, 0.402]], "relaxed_in": "r²SCAN", "starting_structure": "a calculated one from the Alexandria database"}, "ground_state": {"method": "r²SCAN", "program": "dft", "energy_above_hull_meV_per_atom": 63, "magnetic_order": "none"}, "notes_on_the_results": {"notes": ["The plasma frequency is 3.95 eV in the ab plane and 3.15 along c, with a root mean square of 3.70. On their own k-mesh, these sums have 0.35 states per eV and atom at the Fermi level.", "The resistivity times λ is 16.0 × 10⁻¹⁶ Ω m² in the ab plane and 30.1 along c, with a harmonic mean of 19.0.", "A check of the slopes at some points suggests that the interpolation makes the plasma frequency about 3% too low."]}, "run_times": {"this_property": ["r²SCAN single point with band energies (10 atoms, 324 k-points, bands at 63 k-points): 16 s on 4 vCPUs (Intel Xeon).", "r²SCAN single point with band energies, 29 runs (10 atoms, 324 k-points): from 10 s (bands at 144 k-points) to 34 s (bands at 1,232 k-points) on 16 vCPUs (AMD EPYC), summing to 11 min.", "BoltzTraP2, band interpolation and Boltzmann transport, 5 runs (10 atoms, 8 bands): from 6 s (63 irreducible k-points) to 43 s (2,384 irreducible k-points) on 4 vCPUs (Intel Xeon), summing to 73 s.", "BoltzTraP2, band interpolation and Boltzmann transport, 2 runs (10 atoms, 8 bands): 4.0 min (6,160 irreducible k-points) and 34 min (17,019 irreducible k-points) on 32 vCPUs (AMD EPYC).", "Together these used 23 vCPU-hours."]}}